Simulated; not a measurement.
{"formula": "VCr5Ir6", "space_group": "Immm", "property": "Bader charges", "method": {"name": "r²SCAN, with Bader's analysis of the density", "program": "our DFT code", "known_error": "In our tests on over 100 crystals, our DFT code's and VASP's mean charges of an element differed by 0.01 e in the median, and by about 0.3 e at most, in perchlorates, where our DFT code's match a calculation with all the electrons."}, "notes": ["A Bader charge is not an oxidation state: in a salt it's usually smaller, and in an alloy it also counts how the atoms share the space.", "Our own script averages the atoms' charges, and gives any maximum of the density on a bond between two like atoms of a non-metal or metalloid to those atoms.", "Electrons between the atoms, as in an electride, count as an atom's unless the density has a maximum there.", "The values leave out spin–orbit coupling.", "The remaining notes are on the crystal's structure and ground state.", "r²SCAN puts the magnetic metals Cr, Fe and Co too low in energy beside many of their compounds, so one that has been made can seem unstable, most of all where that element is among its competing phases.", "r²SCAN can give a metal moments that are too large, or that the real one lacks, and can choose the wrong order.", "r²SCAN's large moments on Cr made several metals' volumes over 5% too large in our tests."], "structure": {"cell": {"a": 3.875, "b": 7.276, "c": 11.607}, "sites": [["V", "2a", 0, 0, 0], ["Cr", "2d", 0.5, 0, 0.5], ["Cr", "4i", 0, 0, 0.3386], ["Cr", "4j", 0.5, 0, 0.1761], ["Ir", "4h", 0, 0.2639, 0.5], ["Ir", "8l", 0, 0.2426, 0.1662]], "relaxed_in": "r²SCAN", "starting_structure": "a calculated one from the Alexandria database"}, "values": {"mean_charges_e": {"V": 1.31, "Cr": 0.95, "Ir": -1.01}, "mean_basin_volumes_Å3": {"V": 8.6, "Cr": 9.5, "Ir": 17.9}}, "ground_state": {"method": "r²SCAN", "program": "our DFT code", "energy_above_hull_meV_per_atom": 2, "magnetic_order": "antiferromagnetic"}, "run_times": {"this_property": ["Our DFT code, r²SCAN single point with Bader charges (24 atoms, 270 k-points, spin-polarised): 60 s on 16 vCPUs (AMD EPYC)."]}}